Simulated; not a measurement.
{"series": "Selective deposition: Hf(NMe₂)₄ [tetrakis(dimethylamido)hafnium], after BuPO₃H₂ [butylphosphonic acid], on two surfaces. The first is bare W(110), and the second is each member in turn", "what_changes": "the second surface", "about": "These values are gathered from the members' own records, and the series may have further members that aren't given here. A pair of members is compared in the methods that have both. The methods disagree on it if two put it in opposite orders, each by more than any stated margin, and it's otherwise too close to tell if one is within that margin. Signs are counted likewise. A percentage is null where the mean size is within the margin. Agreement between methods doesn't show that they're right.", "quantities": [{"quantity": "the inhibitor's binding energy on the first clean surface less that on the second, in eV, which is negative where the first binds it more strongly", "methods_and_checks": ["Plane-wave PAW DFT, on periodic slabs. Learned potentials quenched any glass and proposed the poses and paths, and r²SCAN+rVV10 refined the lowest, so it gives the structures, bond lengths and charges. The other functionals' energies are single points on those structures, with hybrids only where the slab has a gap. A lower pose or path may exist, and only a few sorts of first reaction were searched. This method's transition states missed our check against measurements: r²SCAN+rVV10 put 18 of 19, mostly of small molecules on silicon and metals, lower against the gas than experiments do, and was off by 0.38 eV on average (76% of their mean size, or 3.7 decades in a rate at 250 °C), and rev-vdW-DF2 by 0.30 eV (59%). A second check judged r²SCAN+rVV10's mean errors by pass marks that we fixed beforehand. Its measurements are mostly of small molecules, and its desorptions mostly of weakly bound ones, near 200 K. The 55 free-energy barriers to desorption from metals were 22% off, mostly too high, which passes, but is no better than guessing one value for all (rev-vdW-DF2 was 30% off, mostly too low, and misses). Without Au and Ag r²SCAN+rVV10's error is 32%, which would miss. The 31 on bare oxides and graphite were 18% off, which passes (rev-vdW-DF2 was 29% off, and misses). The 20 prefactors of desorption were 1.5 decades off, mostly too high, which only just passes, but is no better than guessing one value for all. The 16 free-energy barriers to a first reaction on metals were 26% off, mostly too low, which misses (rev-vdW-DF2 was 26% off, mostly too low, and misses). The 14 free-energy barriers to a layer's decomposition on metals were 51% off, mostly too high, which misses, and is no better than guessing one value for all (rev-vdW-DF2 was 50% off, and misses). The worst was four times too high, in a perfect layer that left its fragments no free site, and 3 more layers gave no value. The 10 chances that a precursor reacts at a collision were 4.2 decades off, too high in 8, which misses, and is no better than guessing one value for all (rev-vdW-DF2 was 4.0 decades off, too high in 8, and misses). About half of those references are our estimates from the dose that saturates a face, whereas the calculation is for its best site. The 12 chances that H₂ or CH₄ reacts at a collision with a metal were 1.6 decades off, too high in 12, which passes (rev-vdW-DF2 was 1.0 decades off, too high in 10, and passes). The 43 full layers' densities were 27% off, which misses. On metals the outcome was right for 42 of 43 molecules that react on heating, and 18 of 27 that leave whole, which misses. Another 5 of its slowest cases hadn't ended. No rate was checked for a precursor of Mo, Ru or Hf, on a native oxide, or for any precursor on a layer. These are calculated steps on ideal slabs, and no forecast of whether or where a film grows, even where the methods agree. A rule that we built on such steps called 22 of 50 published cases of selective deposition rightly (44%), where always saying “no selectivity” gets 25."], "members": [{"member": "AlN(0001), with NH₂ on three in four of the top Al atoms and NH₃ on the rest", "r²SCAN+rVV10": -0.94, "rev-vdW-DF2": -0.8, "optB88-vdW": -0.78}, {"member": "amorphous Al₂O₃ with 7.2 OH per nm²", "r²SCAN+rVV10": 0.59, "rev-vdW-DF2": 0.65, "optB88-vdW": 0.77}, {"member": "amorphous HfO₂ with 6.7 OH per nm²", "r²SCAN+rVV10": 0.19, "rev-vdW-DF2": 0.17, "optB88-vdW": 0.32}, {"member": "amorphous Ta₂O₅ with 4.7 OH per nm²", "r²SCAN+rVV10": 0.27, "rev-vdW-DF2": 0.29, "optB88-vdW": 0.42}, {"member": "amorphous TiO₂ with 4.1 OH per nm²", "r²SCAN+rVV10": 0.18, "rev-vdW-DF2": 0.21, "optB88-vdW": 0.39}, {"member": "hydroxylated monoclinic ZrO₂(-111), with 4.5 bridging OH per nm²", "note": "Its binding on ZrO₂ has these doubts. The face has rearranged under the bound molecule, in that 1 of its Zr–O bonds parted. The binding includes that, and no barrier to it was searched for.", "r²SCAN+rVV10": 0.46, "rev-vdW-DF2": 0.48, "optB88-vdW": 0.6}, {"member": "methylated amorphous SiO₂ (a model of SiOCH), with 2.8 Si–CH₃ and 1.4 OH per nm²", "r²SCAN+rVV10": -0.72, "rev-vdW-DF2": -0.55, "optB88-vdW": -0.42}], "agreement": {"margin": 0.05, "all methods": {"on_each_member's_sign": {"agree": 7, "disagree": 0}, "on_each_pair's_order": {"agree": 19, "disagree": 0, "too_close_to_tell": 2}}, "rev-vdW-DF2 against r²SCAN+rVV10": {"on_each_member's_sign": {"agree": 7, "disagree": 0}, "on_each_pair's_order": {"agree": 20, "disagree": 0, "too_close_to_tell": 1}, "mean_difference": 0.06, "mean_absolute_difference_as_percent_of_the_mean_size": 13.7, "mean_absolute_difference_in_changes_between_members_as_percent_of_their_mean_size": 12.1}, "optB88-vdW against r²SCAN+rVV10": {"on_each_member's_sign": {"agree": 7, "disagree": 0}, "on_each_pair's_order": {"agree": 19, "disagree": 0, "too_close_to_tell": 2}, "mean_difference": 0.181, "mean_absolute_difference_as_percent_of_the_mean_size": 37.9, "mean_absolute_difference_in_changes_between_members_as_percent_of_their_mean_size": 9.7}}}]}